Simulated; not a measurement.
{"formula": "GaAlP2", "space_group": "R3m", "property": "Seebeck coefficient against doping and temperature", "of": {"carriers": "electrons"}, "method": {"name": "Boltzmann equation at a constant relaxation time, on r²SCAN's bands with spin–orbit coupling", "program": "The DFT code and BoltzTraP2 26.3.1"}, "notes": ["BoltzTraP2 interpolated the bands from 504 k-points that symmetry leaves distinct, and misses further points near the edges by about 1 meV.", "Each mass is that of one parabolic band with as many electrons and the same conductivity or Seebeck coefficient.", "The values without an axis are for grains of all orientations side by side.", "While one sign of carrier conducts, the coefficient depends on how the relaxation time changes with energy, and not on its length. The second set of values has scattering in proportion to the density of states, which in doped crystals missed measurements by more, nearly always falling short, and sometimes had the wrong sign.", "Doping only moves the Fermi level in the static crystal's bands, which is crude at 10²¹ per cm³. Phonon drag and polarons are left out, and whether the crystal can be so doped or so heated isn't calculated.", "The remaining notes are on the crystal's structure and ground state.", "The gap in r²SCAN is typically 20 to 30% too narrow, by our tests."], "caution": "Some of these results are doubtful; see the notes after them.", "structure": {"cell": {"a": 3.866, "c": 18.936}, "sites": [["Ga", "3a", 0, 0, 0], ["Al", "3a", 0, 0, 0.4997], ["P", "3a", 0, 0, 0.125], ["P", "3a", 0, 0, 0.6249]], "relaxed_in": "r²SCAN", "starting_structure": "a guess, made by putting other elements into another crystal's structure, and relaxing or resizing it with learned potentials"}, "values": {"net_doping_per_cm3": [1e+18, 1e+19, 1e+20, 1e+21], "seebeck_coefficient_microvolt_per_K": {"300 K": [-510, -313, -130, -43], "600 K": [-596, -399, -209, -83], "900 K": [-658, -460, -268, -118]}, "seebeck_coefficient_with_scattering_by_density_of_states_microvolt_per_K": {"300 K": [-473, -277, -100, -20], "600 K": [-551, -353, -163, -41], "900 K": [-600, -402, -209, -65]}, "seebeck_coefficient_by_axis_microvolt_per_K": {"a": {"300 K": [-510, -313, -131, -45], "600 K": [-598, -401, -211, -85], "900 K": [-661, -463, -271, -122]}, "c": {"300 K": [-509, -312, -128, -41], "600 K": [-593, -396, -205, -79], "900 K": [-652, -455, -262, -113]}}, "conductivity_over_relaxation_time_1e18_per_ohm_m_s": {"300 K": [0.077, 0.77, 7.4, 64], "600 K": [0.072, 0.72, 7.0, 64], "900 K": [0.069, 0.69, 6.8, 64]}, "conductivity_over_relaxation_time_by_axis_1e18_per_ohm_m_s": {"a": {"300 K": [0.068, 0.68, 6.6, 59], "600 K": [0.064, 0.64, 6.3, 60], "900 K": [0.062, 0.62, 6.2, 60]}, "c": {"300 K": [0.095, 0.95, 9.1, 73], "600 K": [0.088, 0.87, 8.5, 73], "900 K": [0.082, 0.82, 8.0, 72]}}, "undoped_seebeck_coefficient_microvolt_per_K": {"900 K": -186}, "undoped_seebeck_coefficient_with_scattering_by_density_of_states_microvolt_per_K": {"900 K": -447}, "undoped_seebeck_coefficient_by_axis_microvolt_per_K": {"a": {"900 K": -94}, "c": {"900 K": -351}}, "undoped_conductivity_over_relaxation_time_1e18_per_ohm_m_s": {"900 K": 0.00015}, "undoped_conductivity_over_relaxation_time_by_axis_1e18_per_ohm_m_s": {"a": {"900 K": 0.00014}, "c": {"900 K": 0.00016}}, "undoped_carriers_of_each_sign_per_cm3": {"900 K": 1300000000000000.0}, "fermi_level_above_the_conduction_band_bottom_eV": {"300 K": [-0.09, -0.03, 0.05, 0.29], "600 K": [-0.24, -0.11, 0.02, 0.28], "900 K": [-0.4, -0.22, -0.03, 0.26]}, "conductivity_mass_in_electron_masses": {"300 K": [0.37, 0.37, 0.38, 0.44], "600 K": [0.39, 0.39, 0.4, 0.44], "900 K": [0.41, 0.41, 0.41, 0.44]}, "seebeck_mass_in_electron_masses": {"300 K": [1.1, 1.1, 1.1, 1.4], "600 K": [1.1, 1.1, 1.1, 1.4], "900 K": [1.2, 1.2, 1.2, 1.5]}, "highest_power_factor_over_relaxation_time_1e10_W_per_m_K2_s": {"300 K": 13, "600 K": 44, "900 K": 90}, "doping_at_that_power_factor_per_cm3": {"300 K": 8e+19, "600 K": 1e+21, "900 K": 1e+21}, "seebeck_coefficient_at_that_power_factor_microvolt_per_K": {"300 K": -149, "600 K": -83, "900 K": -118}, "with_a_coefficient_of_at_least_100_microvolt_per_K": {"highest_power_factor_over_relaxation_time_1e10_W_per_m_K2_s": {"600 K": 40}, "doping_at_that_power_factor_per_cm3": {"600 K": 6e+20}, "seebeck_coefficient_at_that_power_factor_microvolt_per_K": {"600 K": -100}}, "gap_of_these_bands_eV": 1.85}, "ground_state": {"method": "r²SCAN", "program": "dft", "energy_above_hull_meV_per_atom": 3, "magnetic_order": "none"}, "notes_on_the_results": {"notes": ["The bands have a gap of 1.85 eV, against a gap of 1.88 eV without spin–orbit coupling.", "Within 0.3 eV of their bottom, the conduction bands have minima at the zone-boundary point k = (0, 0.5, 1) (3 valleys) and at the zone-boundary point k = (0, 0.5, 1) (3 valleys, 0.23 eV higher). Here k is in the reciprocal axes of the conventional cell. Valleys with a barrier of under 15 meV between them count as one.", "The undoped values hang on the gap, and the coefficient above all on the assumption that electrons and holes have the same relaxation time. At 900 K they hold only for a perfect crystal, since a real one's defects can outnumber so few carriers. At 900 K the coefficient can be tens of μV/K off, since the sums count no state over 18 kT from the Fermi level. At 300 and 600 K the gap is too wide for the sums to give them.", "The highest power factor is sought among the dopings of 10¹⁷ to 10²¹ per cm³ that give the coefficient the carriers' own sign, and leave the Fermi level within 0.5 eV of the gap. At 600 and 900 K it is still rising at one of those limits. At 600 K its coefficient is under 100 μV/K in size, so the carriers' own conduction of heat would leave a poor thermoelectric."], "on_the_method": {"known_error": "In our only tests with gaps over 1 eV in r²SCAN, on three oxides and TiCoSb, whose gaps reach 2.2 eV, it fell short of all 14 measured coefficients, typically by a third."}}, "run_times": {"this_property": ["r²SCAN+SOC single point with band energies, 2 runs (4 atoms, 108 k-points): 7 s (bands at 18 k-points) and 9 s (bands at 58 k-points) on 4 vCPUs (AMD EPYC).", "r²SCAN+SOC single point with band energies, 2 runs (4 atoms, 108 k-points): 9 s (bands at 217 k-points) and 12 s (bands at 251 k-points) on 16 vCPUs (AMD EPYC).", "BoltzTraP2, band interpolation and Boltzmann transport (4 atoms, 16 bands, 504 irreducible k-points): 32 s on 4 vCPUs (AMD EPYC).", "BoltzTraP2, band interpolation and search for valleys (4 atoms, 16 bands, 504 irreducible k-points): 27 s on 4 vCPUs (AMD EPYC).", "Together these used 11 vCPU-minutes."]}}